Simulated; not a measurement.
{"formula": "Mn2GeO4", "space_group": "Pnma", "property": "lattice thermal conductivity", "of": {"temperature_K": 300}, "method": {"name": "the phonons' Boltzmann equation with three-phonon, four-phonon and isotope scattering but none by spins, and wave-like tunnelling between branches, on forces from r²SCAN+U", "program": "The DFT code, phono3py 4.13 and FourPhonon 1.3, with our own scripts for the force constants", "known_error": "In our test of r²SCAN near 300 K on 44 crystals that are bonded in three dimensions, it lay typically 13% above single crystals' measured values and 50% above polycrystals', and one in ten was off by a factor of 2. None of those was a metal or a magnet, or held hydrogen."}, "notes": ["The crystal is taken as perfectly ordered, and any mixing of its elements on one kind of site, as in a solid solution, would usually lower the conductivity, and greatly if their masses differ widely.", "The conductivity is a mean over directions, for the perfect lattice as it is at 0 K, whether or not that survives to this temperature.", "The force constants were fitted to the forces in 50 randomly displaced supercells, with Born charges found by perturbation theory with PBEsol+U, on the crystal as relaxed in that, with a U of 3.9 eV on Mn.", "The forces are those of the antiferromagnetic state that was calculated, at 0 K. Heat that the spins carry is left out, and so is their scattering of phonons. That scattering would lower the lattice's part, above all where the spins are disordered. In our test at 300 K, MnF₂, MnO and MnTe, and NiO and Fe₂O₃ with a U, came out at 0.7 to 1.4 times their measured conductivities, but Cr₂O₃ at 3.4 times.", "The strongest bonds set the cubic forces' share, which says little of a loosely held atom.", "The carriers' medians are weighted by the heat that each mode carries, and that of the free path needn't be the product of the other two. These medians follow whichever modes still carry the heat, so more scattering can raise them.", "The carriers' speed along a direction is only its part that way, and the figures that name no direction are of the mean.", "Branches are counted from the lowest at each wavevector.", "The phonons' mesh has 189 wavevectors, and a listed mode's share of the heat is that of all its equivalent wavevectors together. The modes nearest Γ also stand for the longer waves that the mesh misses, so their shares, and those of the lowest frequencies, depend on the mesh.", "Tunnelling between branches is in the conductivity, and is left out of the shares of the heat and of the medians.", "The grains' walls are taken to scatter every phonon. The values by axis within one grain have the bulk crystal's tunnelling.", "An element's sites are numbered in the order in which the structure lists them.", "The heat capacity and the diffusivity too are the vibrations' alone.", "Wavevectors q are in the reciprocal axes of the conventional cell.", "The remaining notes are on the crystal's structure and ground state.", "In our tests on oxides of divalent Mn or Ni, the gap in r²SCAN with a U was mostly too narrow, by up to 1.8 eV.", "r²SCAN+U can choose the wrong magnetic order, or give one to a crystal that really has none."], "values": {"conductivity_W_per_m_K": 3.8, "conductivity_by_axis_W_per_m_K": {"a": 2.3, "b": 4.5, "c": 4.7}, "isotopically_pure_conductivity_W_per_m_K": 3.8, "conductivity_in_100_nm_grains_W_per_m_K": 2.8, "conductivity_by_axis_within_one_100_nm_grain_W_per_m_K": {"a": 1.8, "b": 3.5, "c": 3.2}, "frequency_below_which_heat_is_carried_in_100_nm_grains_cm-1": {"50%": 72, "90%": 176}, "percent_of_heat_by_the_lowest_three_branches_in_100_nm_grains": 49, "lattice_thermal_diffusivity_mm2_per_s": 1.4, "isochoric_heat_capacity_MJ_per_m3_K": 2.65, "heat_carriers": {"median_free_path_nm": 26, "median_speed_km_per_s": 3.0, "median_lifetime_ps": 7.3, "percent_of_heat_capacity_that_carries_half_the_heat": 0.66}, "heat_carriers_along_the_best_direction": {"median_speed_km_per_s": 2.5, "median_lifetime_ps": 9.2, "percent_of_heat_capacity_that_carries_half_the_heat": 0.24}, "heat_carriers_along_the_worst_direction": {"median_speed_km_per_s": 2.1, "median_lifetime_ps": 8.2, "percent_of_heat_capacity_that_carries_half_the_heat": 0.29}, "frequency_below_which_heat_is_carried_cm-1": {"50%": 58, "90%": 149}, "percent_of_heat_by_frequency_cm-1": {"0 to 50": 32, "50 to 75": 32, "75 to 100": 13, "100 to 125": 9, "125 to 150": 4, "150 to 175": 3, "175 to 200": 1, "200 to 225": 1, "over 225": 5}, "percent_of_heat_by_branch": {"1": 18, "2": 26, "3": 9, "4": 18, "5": 5, "6": 2, "7 to 84": 22}, "modes_that_carry_the_most_heat": [{"branch": 4, "at": "q = (0, 0, 1/9)", "equivalent_wavevectors": 2, "frequency_cm-1": 52, "speed_km_per_s": 7.0, "lifetime_ps": 32, "percent_of_heat": 9.0}, {"branch": 2, "at": "q = (0, 1/7, 1/9)", "equivalent_wavevectors": 4, "frequency_cm-1": 38, "speed_km_per_s": 3.5, "lifetime_ps": 45, "percent_of_heat": 6.0}, {"branch": 3, "at": "q = (0, 1/7, 0)", "equivalent_wavevectors": 2, "frequency_cm-1": 47, "speed_km_per_s": 6.1, "lifetime_ps": 19, "percent_of_heat": 4.2}, {"branch": 4, "at": "q = (0, 1/7, 1/9)", "equivalent_wavevectors": 4, "frequency_cm-1": 66, "speed_km_per_s": 6.1, "lifetime_ps": 7.3, "percent_of_heat": 3.0}, {"branch": 2, "at": "q = (1/3, 0, 1/9)", "equivalent_wavevectors": 4, "frequency_cm-1": 42, "speed_km_per_s": 3.2, "lifetime_ps": 21, "percent_of_heat": 2.9}, {"branch": 1, "at": "q = (1/3, 1/7, 1/9)", "equivalent_wavevectors": 8, "frequency_cm-1": 44, "speed_km_per_s": 2.9, "lifetime_ps": 12, "percent_of_heat": 2.5}, {"branch": 4, "at": "q = (1/3, 0, 0)", "equivalent_wavevectors": 2, "frequency_cm-1": 58, "speed_km_per_s": 4.7, "lifetime_ps": 10, "percent_of_heat": 2.2}, {"branch": 2, "at": "q = (1/3, 1/7, 1/9)", "equivalent_wavevectors": 8, "frequency_cm-1": 48, "speed_km_per_s": 3.0, "lifetime_ps": 10, "percent_of_heat": 2.1}], "heat_capacity_weighted_anharmonic_linewidth_percent_of_frequency": 3.3, "cubic_forces_at_classical_thermal_displacements_percent_of_harmonic": 16, "four_phonon_percent_of_heat_carrying_phonons_scattering": 10, "tunnelling_percent_of_conductivity": 13}, "structure": {"cell": {"a": 10.704, "b": 6.311, "c": 5.067}, "sites": [["Mn", "4a", 0, 0, 0], ["Mn", "4c", 0.2201, 0.25, 0.489], ["Ge", "4c", 0.4031, 0.25, 0.9341], ["O", "4c", 0.0537, 0.25, 0.7198], ["O", "4c", 0.4064, 0.25, 0.2775], ["O", "8d", 0.1652, 0.5295, 0.2743]], "relaxed_in": "r²SCAN+U (U = 1.7 eV on Mn)", "starting_structure": "a calculated one from the Materials Project"}, "ground_state": {"method": "r²SCAN+U", "program": "dft", "energy_above_hull_meV_per_atom": 0, "magnetic_order": "antiferromagnetic"}, "notes_on_the_results": {"notes": ["The conductivity would be 11% higher without four-phonon scattering, and unchanged in the relaxation-time approximation.", "Our own correction for the longest sound waves, which phono3py's mesh samples poorly, gives 14% of the conductivity.", "Tunnelling isn't calculated again for the mean values without four-phonon scattering, with one isotope of each element and in grains, but is held at 0.48 W/(m K).", "By the fitted force constants, the lowest optical mode at Γ is 43 cm⁻¹, moving the atoms mostly along b, with 60% of its kinetic energy on Mn (44% on Mn1 and 17% on Mn2), 22% on Ge and 18% on O; and the lowest mode of the waves that double the cell, at q = (1/2, 0, 0), is 36 cm⁻¹, moving the atoms mostly along b, with 47% of its kinetic energy on Mn (29% on Mn1 and 18% on Mn2), 29% on Ge and 24% on O (13% on O3). Under 40 cm⁻¹ the fit can be off by tens of cm⁻¹, and can hide a weak instability.", "A separate calculation of its harmonic spectrum, by frozen waves, found no imaginary mode at its own wavevectors."]}, "run_times": {"this_property": ["Drawing of randomly displaced supercells: 3 s on 4 vCPUs (Intel Xeon).", "r²SCAN+U single point, 3 runs (spin-polarised): from 5 s (140 atoms, 6 k-points) to 7 s (140 atoms, 12 k-points) on one H100 GPU, summing to 17 s.", "r²SCAN+U single point, 30 runs (spin-polarised): from 29 s (84 atoms, 2×2×2 k-mesh) to 4.5 min (140 atoms, 2×2×2 k-mesh) on 16 vCPUs, summing to 40 min.", "r²SCAN+U single point, 21 runs (spin-polarised): from 79 s (84 atoms, 8 k-points) to 6.7 min (112 atoms, 8 k-points) on 4 vCPUs, summing to 53 min.", "PBEsol+U single point (28 atoms, 36 k-points, spin-polarised): 43 s on 4 vCPUs (Intel Xeon Platinum 8259CL).", "PBEsol+U single point (28 atoms, 120 k-points, spin-polarised): 3 s on one H100 GPU.", "PBEsol+U relaxation (28 atoms, 36 k-points, spin-polarised, 5 steps): 18 s on 16 vCPUs (AMD EPYC).", "PBEsol+U single point with band energies (28 atoms, 120 k-points, bands at 85 k-points, spin-polarised): 4.2 min on 4 vCPUs (Intel Xeon Platinum 8488C).", "PBEsol+U single point with band energies (28 atoms, 120 k-points, bands at 20 k-points, spin-polarised): 37 s on 16 vCPUs (AMD EPYC).", "PBEsol+U DFPT permittivity and Born charges with their ground state (28 atoms, 48 k-points, 192-point k-mesh for the field's response in a reduced basis, spin-polarised): 4.1 min on one H100 GPU.", "phono3py and FourPhonon, phonon Boltzmann transport with three-phonon scattering and randomly sampled four-phonon processes, after a fit of force constants to given forces (28 atoms, 189 three-phonon q-points): 6.7 min on 16 vCPUs (AMD EPYC).", "Together these used 16 vCPU-hours and 4.4 min of an H100."]}}